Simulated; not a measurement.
{"reaction": "[Cu(C₂H₂O₂S)(H₂O)₃] + e⁻ ⇌ [Cu(C₂H₂O₂S)(H₂O)₂]⁻ + H₂O", "what": "Reduction of Cu(II) with 1 × thioglycolate, at a net charge of 0, to Cu(I), with no proton", "ligand": {"name": "thioglycolate", "as_a_neutral_molecule": "C₂H₄O₂S", "SMILES_without_its_movable_protons,_and_with_its_donors_numbered": "[S-:1]CC([O-:2])=[O:3]"}, "about": "An equilibrium in water at 25 °C and infinite dilution, of the sort that decides what wet etches, cleans and polishes dissolve and keep in solution. A complex here has one central atom, and is given in its lowest form found, with whatever number of bound waters that has. Ions and ligands are crossed to fill series, so many of these species would really precipitate, polymerise or react further, or form too slowly to be seen, and none of that is considered.", "series": ["Reduction of M(II) with 1 × thioglycolate, at a net charge of 0, to M(I), with no proton", "Reduction of Cu(II) with 1 × L, at a net charge of 0, to Cu(I), with no proton", "Reduction of Cu(II) with n × thioglycolate, at a net charge of +2 − 2n, to Cu(I), with no proton", "Reduction of Cu(II) with 1 × thioglycolate, at a net charge of q, to Cu(I), with no proton"], "method": {"solvent": "There are two models of the water, both inside a continuum. The fuller one gives each solute 12 explicit outer waters, beyond any that are bound to its centre. The other has no outer waters. The continuum has no hydrogen bonds, and hydrates small or highly charged ions too weakly, so without outer waters a reaction that neutralises charge is often too favourable by many powers of ten.", "structures": "The learned potential OrbMol-v2, with a cheap continuum and corrections from DFT, searched the number of bound waters, the donors, the protons' places, the shape and the conformation. The lowest forms were then relaxed in B3LYP-D4 by PySCF, in C-PCM water with SMD's radii, with def2-SVP on H to F, def2-TZVP on heavier atoms (less the main groups' f functions), and diffuse functions on N, chalcogens and halogens. They were ranked by their free energy in ωB97M-V, the main method, less 8 kJ/mol for each bound water, which is our estimate of its gain from outer waters. The lowest was given outer waters, as were any close second and any likely form with one or two more bound waters, which may last only among outer ones. The lowest of those was then taken, by that method and the potential's vibrations, or by DFT's own where those were in doubt. It's used in every method. The model with no outer waters uses the form from which that cluster was begun, which needn't be its own lowest. Except under its clusters, a species is described below as it is with no outer waters.", "outer_waters": "The learned potential searched about 250 arrangements of the outer waters on that form, and B3LYP-D4 relaxed the whole of the likeliest cluster in which the solute keeps its protons and ligands. Its vibrations are from one-sided differences of DFT's forces, less the potential's estimate of their anharmonic error. A solute X has the chemical potential of X(H₂O)₁₂, less that of (H₂O)₁₂ at a twelfth of the liquid's concentration. One minimum so stands for the liquid's many arrangements. Bound waters may come off as it relaxes, which leaves more than 12 outer ones, and those further ones are subtracted at water's own chemical potential. The solute's conformation isn't searched again among the waters, so it may keep an inner hydrogen bond that they would really open. A free ligand, or an ion with only water's ligands, usually has the mean of two or three independent searches. Any CCSD(T) value with outer waters is ωB97M-V's, plus what CCSD(T) changes in the reaction without them, in which each proton is for this counted as H₃O⁺ less H₂O. There is none if a species has another form among the waters.", "free_energies": "All methods share the terms for nuclear motion: a rigid rotor with B3LYP-D4's unscaled harmonic vibrations, from differences of its forces, with Grimme's free-rotor entropy for modes under about 100 cm⁻¹. Small imaginary wavenumbers, which waters' nearly free turns often give, count as real. The terms include the spin's multiplicity and the symmetry number, which for a complex and its clusters is that of its donors on the nearest ideal polyhedron, halved if it's chiral and its ligand isn't. A linear complex has the whole molecule's, if that is larger. Other forms, conformers and orbital degeneracy aren't counted. Solutes are at 1 mol/L, and water is the pure liquid.", "energies": "Final energies are single points by PySCF, in the def2-TZVPD basis with density fitting, in SMD's continuum of water at 25 °C, with SMD18's radii for Br and I and at least 2 Å for each metal. Elements past Kr have def2's scalar-relativistic core potentials, and there is no other relativity, no spin–orbit coupling and no counterpoise correction. The second continuum is C-PCM, with 1.2 times the van der Waals radii (1.32 Å for H, and at least 2.4 Å for metals) and no surface tensions. The values in a vacuum are on the same structures. There most ions with two or more negative charges don't bind their last electrons, which only the basis holds in. Open shells are unrestricted. Several fillings of the centre's open shell were tried where its levels lie close.", "water": "With outer waters, a water molecule's chemical potential is the step from (H₂O)₁₂ to (H₂O)₁₃, by the means of about 16 searches of each. Without them, it's that of one molecule in the continuum, at 55.34 mol/L.", "protons": "With outer waters, the proton's chemical potential is calculated, as the step from (H₂O)₁₂ to H⁺(H₂O)₁₂. Without them it isn't calculated: its hydration free energy is −1112.5 kJ/mol, which Tissandier and colleagues derived from measurements (as given by Kelly, Cramer and Truhlar, J. Phys. Chem. B 111, 408).", "electrons": "The electron is at the standard hydrogen electrode, with H₂ gas at 1 bar calculated in the same method.", "properties": "Charges, spins and Wiberg's bond orders are of ωB97M-V's orbitals in SMD, in intrinsic atomic orbitals that are built on the free atoms' Hartree–Fock orbitals. The frontier levels are that calculation's too, where the lowest empty one is often a diffuse state, and the dipole is about the centre of mass.", "tests": "Of 464 species that were searched again with twice the starts, 13 came out over 14 kJ/mol lower with outer waters, which is 2.5 powers of ten in a constant, and 13 as much higher. The largest fall was 25 kJ/mol. Of 925 searches of outer waters on ions that had several, 1 ended over 25 kJ/mol above their middle one, or the lower of two. Such a stray is left out, but wouldn't be noticed in a complex with a ligand, which nearly always has only one. In 189 reactions with no outer waters, ωB97M-V/def2-QZVPPD was 2.9 kJ/mol from the main method on average (4.2% of their free energies' mean size). In 189 reactions with no outer waters, ωB97M-V by Psi4 was 0.9 kJ/mol from the main method on average (1.3% of their free energies' mean size).", "runs": "The runs below include those on rival forms, whose warnings needn't apply to the forms that are used."}, "results": [{"model": "with 12 outer waters", "equation": "[Cu(C₂H₂O₂S)(H₂O)₃] + e⁻ ⇌ [Cu(C₂H₂O₂S)(H₂O)₂]⁻ + H₂O", "known_error": "Against 76 potentials that were measured, or follow from measured constants, ωB97M-V's values with 12 outer waters were 0.20 V off on average (34% of their mean size), with a mean error of +0.12. The other methods' average misses were: PBE0-D3(BJ) 0.19, r²SCAN-D4 0.31, CCSD(T) 0.08 (on 12). Between like-charged cases that differ only in the ion or the ligand, the 104 changes were off by 35% of their measured mean size, and 96% of the 83 of 0.2 V or more had the right sign. Within one oxidation state, the 46 changes were off by 14% of their measured mean size, and 100% of the 35 of 0.2 V or more had the right sign. The check of ωB97M-V, whose marks were 0.3 V, 50% and 85%, was passed. For the 5 with this case's charges, the mean error was +0.05, with a standard deviation of 0.33. For the 12 with this ion, the mean error was −0.09, with a standard deviation of 0.09. Too few have this ligand to give an error for those.", "scatter": "Independent searches of one solute's outer waters scatter by about 6 kJ/mol, which here is a standard deviation of about 0.08 in the value.", "standard potential against the hydrogen electrode, in V": {"ωB97M-V": 0.07, "PBE0-D3(BJ)": 0.09, "r²SCAN-D4": -0.17}, "agreement": "The 3 methods differ in sign, and span 0.26. They share the structures and the model of the water, whose errors aren't in that spread."}, {"model": "with no outer waters", "equation": "[Cu(C₂H₂O₂S)(H₂O)₃] + e⁻ ⇌ [Cu(C₂H₂O₂S)(H₂O)₂]⁻ + H₂O", "known_error": "Against 76 potentials that were measured, or follow from measured constants, ωB97M-V's values with no outer waters were 0.47 V off on average (83% of their mean size), with a mean error of +0.43. The other methods' average misses were: PBE0-D3(BJ) 0.36, r²SCAN-D4 0.27, LC-ωPBE-D3(BJ) 0.44, CCSD(T) 0.29 (on 12). Between like-charged cases that differ only in the ion or the ligand, the 104 changes were off by 29% of their measured mean size, and 99% of the 83 of 0.2 V or more had the right sign. Within one oxidation state, the 46 changes were off by 18% of their measured mean size, and 100% of the 35 of 0.2 V or more had the right sign. The check of ωB97M-V, whose marks were 0.3 V, 50% and 85%, was missed. For the 5 with this case's charges, the mean error was +0.32, with a standard deviation of 0.23. For the 12 with this ion, the mean error was +0.38, with a standard deviation of 0.18. Too few have this ligand to give an error for those.", "standard potential against the hydrogen electrode, in V": {"ωB97M-V": 0.1, "PBE0-D3(BJ)": -0.09, "r²SCAN-D4": -0.33, "LC-ωPBE-D3(BJ)": 0.04}, "agreement": "The 4 methods differ in sign, and span 0.43, or 430% of ωB97M-V's value. They share the structures and the model of the water, whose errors aren't in that spread.", "in_another_continuum": {"ωB97M-V in C-PCM": 0.09}}], "free_energy's_parts_kJ_per_mol, with H₂ as the reductant": {"ωB97M-V energy in a vacuum": 1343.1, "ωB97M-V SMD solvation": -200.6, "the protons' cited hydration": -1112.5, "B3LYP-D4 nuclear motion, with spin and symmetry": -39.8, "total with no outer waters": -9.8, "ωB97M-V change to the model with outer waters": 3.4, "total with 12 outer waters": -6.5}, "species": [{"species": "[Cu(C₂H₂O₂S)(H₂O)₃]", "spin": "doublet", "spins_tried": ["doublet"], "ωB97M-V_⟨S²⟩": 0.754, "coordination_number": 5, "shape": "square pyramidal", "opposite_each_other": ["H₂O and carboxyl O of C₂H₂O₂S", "H₂O and thiol S of C₂H₂O₂S"], "bonds_to_the_centre": [{"donor": "carboxyl O of C₂H₂O₂S", "B3LYP-D4_lengths_Å": [1.955], "ωB97M-V_bond_orders": [0.24]}, {"donor": "thiol S of C₂H₂O₂S", "B3LYP-D4_lengths_Å": [2.264], "ωB97M-V_bond_orders": [0.5]}, {"donor": "H₂O", "B3LYP-D4_lengths_Å": [2.078, 2.103, 2.361], "ωB97M-V_bond_orders": [0.14, 0.11, 0.06]}], "ωB97M-V_charges_e": {"Cu": 1.25, "C₂H₂O₂S": -1.45, "H₂O, on average": 0.07}, "ωB97M-V_spin_on_the_centre": 0.63, "most_positive_proton": {"on": "O", "ωB97M-V_charge_e": 0.438, "B3LYP-D4_bond_length_Å": 0.972}, "ωB97M-V_levels_eV": {"highest filled": -8.17, "lowest empty": -0.596}, "ωB97M-V_dipole_D": 17.48, "ωB97M-V_SMD_solvation_energy_kJ_per_mol": -183.2, "B3LYP-D4_zero_point_energy_kJ_per_mol": 300.3, "symmetry_number": 0.5, "searched": {"relaxations by the learned potential": 176, "constitutions ranked by DFT": 32, "forms that DFT began to relax": 9}, "other_forms": [{"form": "[Cu(C₂H₂O₂S)(H₂O)₂]", "spin": "doublet", "shape": "square planar", "donors": {"thiol S of C₂H₂O₂S": 1, "carboxyl O of C₂H₂O₂S": 1, "H₂O": 2}, "free_energy_above_it_with_no_outer_waters_kJ_per_mol": {"ωB97M-V": -0.5, "PBE0-D3(BJ)": -3.0, "r²SCAN-D4": -0.1, "LC-ωPBE-D3(BJ)": -4.7}}], "B3LYP-D4_harmonic_wavenumbers_cm⁻¹": "27 37 58 66 84 91 101 113 122 150 167 176 227 237 306 330 338 361 366 431 446 522 555 572 607 701 780 897 937 1162 1237 1368 1394 1577 1580 1583 1607 3054 3109 3742 3751 3761 3814 3828 3839", "B3LYP-D4_atoms_Å": "Cu 0.000 0.000 0.000; S 1.529 0.445 -1.608; C 0.591 1.803 -2.398; C -0.819 2.002 -1.854; O -1.191 1.306 -0.835; O -1.563 2.839 -2.395; H 0.510 1.627 -3.481; H 1.122 2.759 -2.268; O -1.668 -0.818 0.985; O 0.478 1.310 1.905; O 1.080 -1.522 0.913; H -1.495 -1.097 1.899; H -2.412 -0.196 1.041; H 1.276 1.831 1.725; H 0.717 0.758 2.667; H 2.001 -1.268 1.091; H 1.140 -2.328 0.374", "its_clusters_with_outer_waters": [{"hydrogen_bonds_given_to_the_outer_waters": 5, "hydrogen_bonds_taken_from_them": 7, "ωB97M-V_charge_on_them_e": 0.0, "B3LYP-D4_bonds_to_the_centre_Å": {"carboxyl O of C₂H₂O₂S": [1.957], "thiol S of C₂H₂O₂S": [2.295], "H₂O": [2.046, 2.05, 2.403]}, "ωB97M-V_chemical_potential_less_that_with_no_outer_waters_kJ_per_mol": -15.7}], "the_first_cluster's_B3LYP-D4_atoms_Å": "Cu 0.000 0.000 0.000; S 1.567 0.253 -1.658; C 0.567 1.350 -2.727; C -0.828 1.645 -2.196; O -1.166 1.166 -1.053; O -1.604 2.345 -2.874; H 0.462 0.905 -3.728; H 1.079 2.316 -2.857; O -1.691 -0.784 0.854; O 0.390 1.667 1.686; O 1.115 -1.298 1.120; H -1.784 -0.683 1.838; H -2.535 -0.411 0.476; H 1.265 2.026 1.415; H 0.532 1.131 2.499; H 2.073 -1.162 1.038; H 0.942 -2.257 0.829; O 0.531 -2.785 -2.347; H 0.882 -1.872 -2.235; H 1.142 -3.213 -2.967; O 0.532 -0.258 3.688; H 0.773 -0.805 2.913; H -0.445 -0.353 3.740; O 2.703 2.498 0.423; H 3.556 2.234 0.804; H 2.524 1.827 -0.275; O -2.211 -0.570 3.501; H -2.636 -1.444 3.644; H -2.921 0.097 3.354; O -2.097 -3.535 0.992; H -2.001 -2.567 0.844; H -2.389 -3.588 1.926; O -2.045 2.712 1.092; H -1.156 2.526 1.476; H -2.001 2.212 0.249; O -3.053 -3.236 3.669; H -2.625 -3.718 4.395; H -3.997 -3.441 3.758; O 0.564 -3.695 0.270; H -0.379 -3.782 0.551; H 0.530 -3.485 -0.694; O -3.901 1.394 2.591; H -3.235 1.953 2.111; H -4.470 2.009 3.077; O -4.152 2.276 -1.701; H -3.263 2.327 -2.126; H -4.179 3.048 -1.094; O -4.108 0.127 0.066; H -4.108 0.874 -0.582; H -4.286 0.552 0.930; O -4.023 4.409 0.167; H -4.766 4.389 0.789; H -3.287 3.958 0.636"}, {"species": "[Cu(C₂H₂O₂S)(H₂O)₂]⁻", "spin": "singlet", "coordination_number": 3, "shape": "distorted T-shaped", "opposite_each_other": ["H₂O and thiol S of C₂H₂O₂S"], "bonds_to_the_centre": [{"donor": "thiol S of C₂H₂O₂S", "B3LYP-D4_lengths_Å": [2.179], "ωB97M-V_bond_orders": [0.44]}, {"donor": "H₂O", "B3LYP-D4_lengths_Å": [2.034, 2.286], "ωB97M-V_bond_orders": [0.13, 0.06]}], "ωB97M-V_charges_e": {"Cu": 0.62, "C₂H₂O₂S": -1.63, "H₂O, on average": 0.0}, "most_positive_proton": {"on": "O", "ωB97M-V_charge_e": 0.436, "B3LYP-D4_bond_length_Å": 0.971}, "ωB97M-V_levels_eV": {"highest filled": -7.659, "lowest empty": 0.644}, "ωB97M-V_dipole_D": 19.23, "ωB97M-V_SMD_solvation_energy_kJ_per_mol": -353.1, "B3LYP-D4_zero_point_energy_kJ_per_mol": 236.9, "symmetry_number": 1, "searched": {"relaxations by the learned potential": 176, "constitutions ranked by DFT": 23, "forms that DFT began to relax": 9}, "other_forms": [{"form": "[Cu(C₂H₂O₂S)(H₂O)]⁻", "spin": "singlet", "shape": "T-shaped", "donors": {"thiol S of C₂H₂O₂S": 1, "carboxyl O of C₂H₂O₂S": 1, "H₂O": 1}, "free_energy_above_it_with_no_outer_waters_kJ_per_mol": {"ωB97M-V": -10.4, "PBE0-D3(BJ)": -7.6, "r²SCAN-D4": -6.4, "LC-ωPBE-D3(BJ)": -12.7}}], "B3LYP-D4_harmonic_wavenumbers_cm⁻¹": "36 56 80 86 99 106 140 169 211 257 293 336 376 407 455 541 566 585 701 820 903 910 942 1131 1220 1396 1442 1544 1583 1626 3003 3065 3131 3752 3809 3825", "B3LYP-D4_atoms_Å": "Cu 0.000 0.000 0.000; S -1.069 -1.281 -1.402; C -2.378 -0.153 -2.077; C -1.805 0.851 -3.071; O -1.789 0.545 -4.293; O -1.360 1.956 -2.617; H -3.114 -0.790 -2.588; H -2.876 0.374 -1.252; O 1.379 0.525 1.401; O -0.787 2.145 -0.061; H 1.046 1.165 2.052; H 1.748 -0.204 1.924; H -0.071 2.795 0.004; H -1.041 2.123 -1.035", "forms_compared_with_outer_waters": {"about": "Each is from its own search, and as DFT left it. Their free energies are by ωB97M-V and the learned potential's vibrations, and are unsure by about 10 kJ/mol. ", "forms": [{"form": "[Cu(C₂H₂O₂S)(H₂O)₂]⁻", "spin": "singlet", "shape": "T-shaped", "donors": {"thiol S of C₂H₂O₂S": 1, "H₂O": 2}, "free_energy_kJ_per_mol": 0}, {"form": "[Cu(C₂H₂O₂S)(H₂O)]⁻", "spin": "singlet", "shape": "linear", "donors": {"thiol S of C₂H₂O₂S": 1, "H₂O": 1}, "free_energy_kJ_per_mol": 8}, {"form": "[Cu(C₂H₂O₂S)(H₂O)]⁻", "spin": "singlet", "shape": "T-shaped", "donors": {"thiol S of C₂H₂O₂S": 1, "carboxyl O of C₂H₂O₂S": 1, "H₂O": 1}, "free_energy_kJ_per_mol": 12}]}, "its_clusters_with_outer_waters": [{"hydrogen_bonds_given_to_the_outer_waters": 3, "hydrogen_bonds_taken_from_them": 9, "ωB97M-V_charge_on_them_e": -0.33, "B3LYP-D4_bonds_to_the_centre_Å": {"thiol S of C₂H₂O₂S": [2.196], "H₂O": [2.013, 2.296]}, "ωB97M-V_chemical_potential_less_that_with_no_outer_waters_kJ_per_mol": -28.4}], "the_first_cluster's_B3LYP-D4_atoms_Å": "Cu 0.000 0.000 0.000; S -1.549 -1.179 -1.015; C -2.779 0.115 -1.518; C -2.239 0.960 -2.659; O -2.401 0.547 -3.841; O -1.618 2.036 -2.373; H -3.686 -0.409 -1.846; H -3.016 0.746 -0.653; O 1.604 0.291 1.181; O -0.750 2.165 0.144; H 1.434 -0.248 2.000; H 2.438 -0.028 0.751; H 0.055 2.711 0.253; H -1.079 2.256 -0.790; O 1.091 1.567 -3.230; H 1.024 0.583 -3.310; H 0.199 1.835 -2.933; O 1.814 3.007 0.799; H 2.125 3.595 1.503; H 1.821 2.096 1.174; O 3.726 -0.224 -0.398; H 4.637 -0.217 -0.068; H 3.589 0.654 -0.858; O -1.418 2.004 -5.916; H -1.267 2.864 -5.469; H -1.772 1.442 -5.179; O 2.916 -2.283 -2.016; H 3.642 -2.531 -2.606; H 3.278 -1.557 -1.451; O -2.698 -2.180 -4.099; H -2.272 -2.431 -3.262; H -2.655 -1.194 -4.074; O -1.902 -1.066 2.369; H -1.855 -1.253 1.407; H -2.113 -0.100 2.400; O 0.774 -1.160 -3.357; H 1.544 -1.578 -2.902; H 0.045 -1.217 -2.699; O -2.405 1.650 2.249; H -1.813 1.907 1.500; H -2.088 2.161 3.008; O 3.135 2.140 -1.521; H 2.375 1.954 -2.131; H 2.729 2.577 -0.741; O 0.715 -1.176 3.239; H 0.749 -0.761 4.114; H -0.242 -1.155 2.977; O 0.966 0.924 -6.733; H 0.105 1.320 -6.445; H 0.872 0.804 -7.689; O -1.218 4.147 -4.077; H -0.309 4.439 -3.909; H -1.363 3.400 -3.444"}], "run_times": ["a search by a learned potential (OrbMol-v2, with a cheap continuum), with single points and forces by B3LYP-D4 in C-PCM water in PySCF, 2 runs (17 to 23 atoms): 547 to 923 s each on 8 vCPUs (AMD EPYC).", "relaxation of the likeliest forms by B3LYP-D4 in C-PCM water, in PySCF (23 atoms): 1,340 s on 16 vCPUs (Intel Xeon).", "a search by a learned potential (OrbMol-v2, with a cheap continuum), with single points by B3LYP-D4 in C-PCM water in PySCF (3 atoms): 18 s on 8 vCPUs (AMD EPYC).", "relaxation of the likeliest forms by B3LYP-D4 in C-PCM water, in PySCF (3 atoms): 17 s on 4 vCPUs (AMD EPYC).", "vibrations by B3LYP-D4 in C-PCM water, in PySCF, 3 runs (2 to 11 atoms): 5 to 226 s each on 4 vCPUs (AMD EPYC).", "def2-TZVPD single points in PySCF, in four functionals in SMD water, and in ωB97M-V also in C-PCM and a vacuum, 9 runs (2 to 17 atoms): 5 to 541 s each on 4 vCPUs (AMD EPYC).", "vibrations by B3LYP-D4 in C-PCM water, in PySCF, 3 runs (14 to 17 atoms): 172 to 374 s each on 16 vCPUs (AMD EPYC, Intel Xeon).", "a search for forms with more bound waters by a learned potential (OrbMol-v2, with a cheap continuum), with single points by B3LYP-D4 in C-PCM water in PySCF, 2 runs (17 to 20 atoms): 50 to 75 s each on 8 vCPUs (AMD EPYC, Intel Xeon).", "a search of outer waters by a learned potential (OrbMol-v2, with a cheap continuum), 5 runs (47 to 56 atoms): 826 to 1,183 s each on 32 vCPUs (AMD EPYC).", "relaxation with outer waters by B3LYP-D4 in C-PCM water, in PySCF, 4 runs (47 to 53 atoms): 842 to 1,938 s each on 16 vCPUs (AMD EPYC, Intel Xeon).", "def2-TZVPD single points in PySCF, in three functionals in SMD water, 3 runs (53 to 56 atoms): 829 to 1,490 s each on 32 vCPUs (AMD EPYC).", "relaxation with outer waters by B3LYP-D4 in C-PCM water, in PySCF (56 atoms): 1,206 s on 32 vCPUs (AMD EPYC).", "vibrations with outer waters by B3LYP-D4 in C-PCM water, in PySCF, 5 runs (53 atoms): 2,268 to 2,861 s each on 32 vCPUs (AMD EPYC, Intel Xeon).", "relaxation of the likeliest forms by B3LYP-D4 in C-PCM water, in PySCF (17 atoms): 628 s on 8 vCPUs (Intel Xeon).", "def2-TZVPD single points in PySCF, in three functionals in SMD water, 2 runs (47 to 50 atoms): 732 to 1,105 s each on 16 vCPUs (AMD EPYC).", "relaxation by B3LYP-D4 in C-PCM water, in PySCF (2 atoms): 17 s on 4 vCPUs (AMD EPYC)."]}